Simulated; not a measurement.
{"formula": "Pd3TlH", "space_group": "Pm-3m", "property": "Seebeck coefficient against doping and temperature", "of": {"carriers": "holes"}, "method": {"name": "Boltzmann equation at a constant relaxation time, on r²SCAN's bands with spin–orbit coupling", "program": "The DFT code and BoltzTraP2 26.3.1", "known_error": "In our tests on six undoped semimetals at 300 K, it had the wrong sign in four, and missed the measured coefficients by 9 to 177 μV/K. In later tests with the DFT code on ScAs and WSi₂, whose bands overlap by over 1 eV, it had the right signs, and missed their small coefficients by up to 7 μV/K. Our only test on a doped crystal whose bands overlap by over 0.1 eV in r²SCAN was Cu₃SbSe₄, which is really a semiconductor, and there it missed measured coefficients by up to 340 μV/K."}, "notes": ["Each mass is that of one parabolic band with as many holes and the same conductivity or Seebeck coefficient. Those are of the holes alone, and count the undoped crystal's own among them.", "While one sign of carrier conducts, the coefficient depends on how the relaxation time changes with energy, and not on its length. The second set of values has scattering in proportion to the density of states, which in doped crystals missed measurements by more, nearly always falling short, and sometimes had the wrong sign. Among undoped semimetals it had the measured sign in CoSi, NbP, NbAs, TaAs and ScAs, but on r²SCAN's bands not in Fe₂VAl.", "Doping only moves the Fermi level in the static crystal's bands, which is crude at 10²¹ per cm³. Phonon drag and polarons are left out, and whether the crystal can be so doped or so heated isn't calculated."], "caution": "Some of these results are doubtful; see the notes after them.", "structure": {"cell": {"a": 4.091}, "sites": [["Pd", "3c", 0, 0.5, 0.5], ["Tl", "1a", 0, 0, 0], ["H", "1b", 0.5, 0.5, 0.5]], "relaxed_in": "r²SCAN", "starting_structure": "a calculated one from the Materials Project"}, "values": {"net_doping_per_cm3": [1e+18, 1e+19, 1e+20, 1e+21], "seebeck_coefficient_microvolt_per_K": {"300 K": [9, 9, 9, 9], "600 K": [17, 17, 17, 17], "900 K": [23, 23, 23, 23]}, "seebeck_coefficient_with_scattering_by_density_of_states_microvolt_per_K": {"300 K": [3, 3, 3, 0], "600 K": [7, 7, 6, 0], "900 K": [9, 9, 8, -3]}, "conductivity_over_relaxation_time_1e18_per_ohm_m_s": {"300 K": [140, 140, 140, 160], "600 K": [140, 140, 140, 160], "900 K": [140, 140, 140, 160]}, "undoped_seebeck_coefficient_microvolt_per_K": {"300 K": 9, "600 K": 17, "900 K": 23}, "undoped_seebeck_coefficient_with_scattering_by_density_of_states_microvolt_per_K": {"300 K": 3, "600 K": 7, "900 K": 9}, "undoped_conductivity_over_relaxation_time_1e18_per_ohm_m_s": {"300 K": 140, "600 K": 140, "900 K": 140}, "undoped_carriers_of_each_sign_per_cm3": {"300 K": 8.5e+20, "600 K": 8.8e+20, "900 K": 9.2e+20}, "fermi_level_below_the_valence_band_top_eV": {"300 K": [0.35, 0.35, 0.36, 0.49], "600 K": [0.35, 0.35, 0.36, 0.49], "900 K": [0.34, 0.34, 0.36, 0.48]}, "conductivity_mass_in_electron_masses": {"300 K": [0.28, 0.28, 0.29, 0.34], "600 K": [0.29, 0.29, 0.3, 0.35], "900 K": [0.31, 0.31, 0.31, 0.37]}, "seebeck_mass_in_electron_masses": {"300 K": [0.73, 0.73, 0.74, 0.76], "600 K": [0.75, 0.75, 0.75, 0.76], "900 K": [0.76, 0.76, 0.76, 0.76]}, "highest_power_factor_over_relaxation_time_1e10_W_per_m_K2_s": {"300 K": 1.2, "600 K": 4.5, "900 K": 8.7}, "doping_at_that_power_factor_per_cm3": {"300 K": 1e+21, "600 K": 1e+21, "900 K": 1e+21}, "seebeck_coefficient_at_that_power_factor_microvolt_per_K": {"300 K": 9, "600 K": 17, "900 K": 23}, "overlap_of_these_bands_eV": 1.02}, "ground_state": {"method": "r²SCAN", "program": "dft", "energy_above_hull_meV_per_atom": 0, "magnetic_order": "none"}, "notes_on_the_results": {"notes": ["The undoped crystal's own electrons and holes change the coefficient by 10 μV/K or more up to 10²¹ per cm³ at 300 K, up to 10²¹ at 600 K and up to 10²¹ at 900 K, and the second set's often at heavier doping and lower temperature too. Those values hang on the overlap, and on giving electrons and holes the same relaxation time. r²SCAN can close a real gap. HSE06 gives these bands no gap.", "The bands have an overlap of 1.02 eV, against an overlap of 1.62 eV without spin–orbit coupling. A narrow gap or an overlap can change much with the method, and these results with it.", "Within 0.3 eV of their top, the valence bands have maxima at a point near k = (0.07, 0.07, 0.07) (8 valleys). Here k is in the reciprocal axes of the conventional cell. Valleys with a barrier of under 15 meV between them count as one.", "BoltzTraP2 interpolated the bands from 661 k-points that symmetry leaves distinct, and misses further points in and around the overlap by about 1 meV.", "If the real crystal has a gap, even HSE06 may leave it too narrow or closed, since the structure was relaxed without one, which can move the bonds that set it.", "The undoped values hang on the overlap, and the coefficient above all on the assumption that electrons and holes have the same relaxation time.", "The highest power factor is sought among the dopings of 10¹⁷ to 10²¹ per cm³ that give the coefficient the carriers' own sign, and leave the Fermi level within 0.5 eV of the overlap. At 300, 600 and 900 K it is still rising at one of those limits. At 300, 600 and 900 K its coefficient is under 100 μV/K in size, so the carriers' own conduction of heat would leave a poor thermoelectric."]}, "run_times": {"this_property": ["r²SCAN+SOC single point with band energies (5 atoms, 686 k-points, bands at 35 k-points): 13 s on 4 vCPUs (AMD EPYC).", "r²SCAN+SOC single point with band energies, 3 runs (5 atoms, 686 k-points): from 9 s (bands at 162 k-points) to 13 s (bands at 243 k-points) on 16 vCPUs (AMD EPYC), summing to 33 s.", "BoltzTraP2, band interpolation and Boltzmann transport (5 atoms, 11 bands, 661 irreducible k-points): 58 s on 4 vCPUs (Intel Xeon).", "BoltzTraP2, band interpolation and search for valleys (5 atoms, 11 bands, 661 irreducible k-points): 40 s on 4 vCPUs (Intel Xeon).", "Together these used 16 vCPU-minutes."]}}